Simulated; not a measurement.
{"material": "amorphous Si₇₄Ca₂₆ oxynitride with 35% N", "family": "silicate glasses and oxynitrides", "design": {"base": "Si", "second": "Ca", "second_percent": 26, "third": null, "third_percent": 0, "fourth": null, "fourth_percent": 0, "nitrogen": 35}, "nominal_atomic_percent": {"Ca": 10.48, "N": 20.89, "O": 38.8, "Si": 29.83}, "method": "One cell of this glass, which learned potentials quenched from the melt and DFT then relaxed. One cell's values scatter about the glass's. Springs kept the hot anions from pairing. So fast a quench leaves more disorder than a real glass has, and the composition may really crystallise or unmix. VASP then calculated the cells in r²SCAN+rVV10 at one k-point, without spin. A cell counts as relaxed if no force is over 0.15 eV/Å. A learned potential proposes how the ions follow a strain or a field, and directions in which it slides are pinned. That can leave one cell's modulus a fifth too high. The moduli are Voigt's averages, an upper bound. Neighbours are counted within 1.32 times the cation's usual distance to its three nearest anions, and their means are over the cations. The mean bond length averages each kind of bond's median. The formation energy is from the elements' crystals and molecules, whose runs had their own cutoff and k-meshes, with no correction. The electrons' responses are plain r²SCAN's. The spectrum is of independent electrons on a finer mesh, with the empty bands raised by HSE06's shift. Tauc's line is fitted where α is 30,000 to 200,000 per cm, and no gap is given where it ends well below the cells' lowest transitions. The index is at 633 nm, from ε∞ in a finite field, with that spectrum's dispersion.", "check_against_measurements": {"summary": "Against measurements on dense films and bulk glasses of oxides and oxynitrides, this method's mean error, and its root-mean-square error in a change, were: density 1% low and 5% (45 cases); Young's modulus 18% low and 21% (29 cases); index 1% high and 3% (34 cases); dielectric constant κ 3% low and 37% (76 cases); Tauc gap 13% low and 23% (31 cases, and 1 with no value). Over amorphous materials of all sorts, they were 1% high and 2% for 50 bond lengths, and 1% high and 13% for 53 coordination numbers. No formation energy or thermal conductivity was compared.", "properties": {"density": {"bar": "met", "least_change_taken_as_resolved": "12%"}, "Young's modulus": {"bar": "missed, with an error in a change of 21% (23% among films), against a bar of 11% and 64% for predicting no change", "least_change_taken_as_resolved": "26%"}, "refractive index": {"bar": "missed, with an error in a change of 4.1% among films, against a bar of 3.5% and 19% for predicting no change", "least_change_taken_as_resolved": "7%"}, "dielectric constant κ": {"bar": "missed, with an error in a change of 37% (45% among films), against a bar of 15% and 90% for predicting no change", "least_change_taken_as_resolved": "57%"}, "Tauc gap": {"bar": "missed, with an error in a change of 23%, against a bar of 9% and 39% for predicting no change", "least_change_taken_as_resolved": "26%"}, "mean bond length": {"bar": "missed, with an error in a change of 2.7% among films, against a bar of 2% and 22% for predicting no change", "least_change_taken_as_resolved": "4%"}, "mean coordination number": {"bar": "missed, with an error in a change of 13% (15% among films), against a bar of 10% and 69% for predicting no change", "least_change_taken_as_resolved": "17%"}}}, "atoms_in_the_cell": {"Ca": 10, "N": 20, "O": 38, "Si": 29}, "density_g_per_cm3": 2.788, "youngs_modulus_gpa": 106.611, "mean_coordination": 4.462, "mean_bond_length_angstrom": 1.925, "formation_energy_ev_per_atom": -2.376, "bulk_modulus_gpa": 73.594, "shear_modulus_gpa": 42.354, "failures": [], "structure_from_the_learned_potential": {"cubic_cell_side_angstrom": 10.808, "positions_angstrom": {"Ca": [[5.224, 7.147, 1.772], [4.688, 9.721, 8.431], [3.055, 9.627, 5.229], [1.333, 6.101, 0.334], [7.909, 2.371, 3.594], [7.619, 5.65, 4.564], [2.559, 0.32, 1.419], [10.687, 8.285, 5.662], [4.95, 2.382, 6.15], [9.14, 4.02, 0.325]], "N": [[3.284, 5.266, 10.126], [2.221, 5.377, 7.59], [1.578, 3.219, 3.208], [7.471, 9.231, 7.084], [1.674, 7.676, 9.289], [9.338, 8.412, 2.48], [1.833, 6.196, 2.788], [8.386, 0.308, 2.923], [7.043, 8.995, 1.58], [2.289, 2.697, 8.791], [3.589, 7.838, 3.53], [5.251, 4.961, 8.056], [9.887, 2.305, 1.81], [4.155, 7.237, 8.029], [5.81, 6.619, 10.342], [0.628, 4.312, 9.841], [2.371, 2.782, 6.02], [1.427, 8.511, 1.228], [0.834, 0.707, 7.349], [6.829, 0.931, 5.708]], "O": [[9.213, 1.605, 7.038], [3.42, 9.607, 10.552], [8.448, 3.725, 5.388], [10.114, 10.341, 5.447], [7.057, 9.521, 9.785], [6.443, 6.756, 6.369], [2.027, 5.19, 4.868], [8.668, 0.164, 0.335], [1.957, 7.986, 6.516], [8.899, 7.057, 5.978], [0.251, 4.56, 1.71], [8.503, 6.753, 0.206], [6.865, 3.003, 7.463], [4.053, 2.783, 4.084], [1.539, 2.25, 0.643], [10.552, 1.64, 9.617], [7.166, 9.196, 4.406], [5.761, 2.897, 9.874], [7.285, 0.721, 8.401], [3.611, 0.752, 7.293], [6.299, 3.885, 3.766], [7.31, 6.521, 2.514], [1.056, 10.293, 9.914], [7.394, 2.953, 1.18], [7.616, 4.741, 9.465], [9.571, 10.081, 8.628], [0.061, 10.657, 1.828], [4.841, 2.849, 1.619], [10.548, 2.159, 5.004], [2.502, 0.711, 3.901], [0.131, 4.238, 6.536], [7.978, 7.116, 8.521], [6.036, 0.686, 0.563], [4.286, 5.922, 5.439], [4.231, 5.201, 2.948], [5.082, 9.635, 6.037], [10.342, 4.808, 4.125], [0.974, 8.763, 3.604]], "Si": [[0.074, 9.093, 2.226], [7.762, 7.541, 6.972], [8.115, 7.552, 1.599], [7.951, 10.05, 8.492], [0.96, 4.857, 3.296], [4.978, 6.222, 6.876], [6.609, 10.034, 5.747], [9.439, 0.724, 1.701], [7.372, 6.382, 9.826], [2.092, 7.831, 2.741], [2.207, 4.484, 9.076], [2.284, 1.675, 7.409], [4.559, 6.028, 9.363], [2.482, 2.272, 4.294], [7.61, 1.591, 7.037], [10.394, 0.924, 6.108], [4.911, 3.702, 3.033], [0.594, 2.92, 1.848], [7.174, 10.305, 0.432], [1.737, 4.406, 6.313], [0.968, 2.678, 9.905], [0.069, 0.224, 8.851], [1.952, 8.944, 10.301], [6.378, 3.891, 8.744], [10.018, 3.702, 5.326], [3.334, 6.132, 4.038], [6.056, 2.371, 0.595], [7.956, 9.56, 3.042], [2.382, 7.155, 7.847]]}}, "structure_relaxed_by_dft": {"cubic_cell_side_angstrom": 10.781, "positions_angstrom": {"Ca": [[5.202, 7.131, 1.751], [4.696, 9.708, 8.414], [3.054, 9.612, 5.233], [1.3, 6.102, 0.343], [7.899, 2.357, 3.603], [7.595, 5.639, 4.543], [2.587, 0.333, 1.403], [10.664, 8.264, 5.651], [4.949, 2.363, 6.12], [9.114, 4.027, 0.326]], "N": [[3.266, 5.284, 10.117], [2.212, 5.37, 7.584], [1.571, 3.218, 3.209], [7.473, 9.198, 7.051], [1.661, 7.66, 9.266], [9.316, 8.381, 2.481], [1.829, 6.195, 2.791], [8.329, 0.307, 2.882], [7.021, 8.958, 1.568], [2.275, 2.695, 8.769], [3.602, 7.826, 3.518], [5.235, 4.954, 8.038], [9.848, 2.313, 1.797], [4.146, 7.233, 8.012], [5.813, 6.606, 10.311], [0.624, 4.305, 9.845], [2.367, 2.776, 6.007], [1.428, 8.508, 1.224], [0.835, 0.692, 7.319], [6.817, 0.92, 5.683]], "O": [[9.195, 1.594, 7.032], [3.432, 9.575, 10.527], [8.409, 3.72, 5.401], [10.069, 10.314, 5.406], [7.035, 9.473, 9.75], [6.435, 6.74, 6.351], [2.015, 5.185, 4.859], [8.64, 0.162, 0.31], [1.958, 7.968, 6.491], [8.896, 7.02, 5.948], [0.245, 4.56, 1.723], [8.505, 6.724, 0.204], [6.845, 2.988, 7.44], [4.046, 2.77, 4.075], [1.532, 2.232, 0.65], [10.513, 1.637, 9.583], [7.136, 9.155, 4.388], [5.721, 2.889, 9.843], [7.26, 0.704, 8.373], [3.611, 0.747, 7.269], [6.29, 3.862, 3.761], [7.277, 6.489, 2.497], [1.075, 10.287, 9.892], [7.372, 2.942, 1.166], [7.596, 4.718, 9.438], [9.556, 10.033, 8.614], [0.054, 10.646, 1.834], [4.818, 2.825, 1.615], [10.509, 2.159, 4.988], [2.492, 0.706, 3.896], [0.13, 4.223, 6.538], [7.998, 7.089, 8.494], [6.003, 0.671, 0.547], [4.276, 5.909, 5.424], [4.218, 5.183, 2.934], [5.071, 9.596, 6.032], [10.302, 4.813, 4.127], [0.98, 8.757, 3.606]], "Si": [[0.073, 9.081, 2.225], [7.763, 7.513, 6.947], [8.095, 7.525, 1.594], [7.935, 10.008, 8.468], [0.953, 4.857, 3.3], [4.968, 6.217, 6.861], [6.597, 9.997, 5.726], [9.398, 0.731, 1.679], [7.372, 6.362, 9.794], [2.102, 7.829, 2.739], [2.198, 4.482, 9.074], [2.283, 1.67, 7.391], [4.549, 6.028, 9.344], [2.473, 2.27, 4.29], [7.591, 1.581, 7.014], [10.366, 0.916, 6.085], [4.901, 3.689, 3.022], [0.587, 2.914, 1.853], [7.147, 10.263, 0.426], [1.735, 4.4, 6.309], [0.959, 2.669, 9.884], [0.071, 0.22, 8.825], [1.953, 8.926, 10.276], [6.353, 3.878, 8.714], [9.98, 3.704, 5.33], [3.327, 6.124, 4.029], [6.033, 2.352, 0.585], [7.93, 9.529, 3.029], [2.378, 7.143, 7.829]]}}, "run_times": ["melt and quench on the learned potential PET-MAD-S 1.6 (with VASP's single points, to correct its pressure), 6 runs (97 to 104 atoms): 4,224 to 8,028 s each on 4 vCPUs (AMD EPYC).", "r²SCAN+rVV10 relaxation in VASP, 6 runs (97 to 104 atoms): 223 to 2,918 s each on 16 vCPUs (AMD EPYC, Intel Xeon).", "r²SCAN response to a field in VASP, 4 runs (97 to 104 atoms): 897 to 1,979 s each on 16 vCPUs (AMD EPYC, Intel Xeon).", "r²SCAN+rVV10 force constants in VASP, 4 runs (97 to 104 atoms): 477 to 1,005 s each on 16 vCPUs (AMD EPYC, Intel Xeon).", "r²SCAN+rVV10 elastic constants in VASP, 6 runs (97 to 104 atoms): 618 to 1,439 s each on 16 vCPUs (AMD EPYC, Intel Xeon).", "HSE06 levels in VASP, 4 runs (97 to 104 atoms): 109 to 413 s each on 16 vCPUs (AMD EPYC, Intel Xeon).", "r²SCAN optical spectrum in VASP, 4 runs (97 to 104 atoms): 509 to 714 s each on 16 vCPUs (AMD EPYC, Intel Xeon)."]}